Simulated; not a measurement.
{"formula": "Ba2SrNpO6", "space_group": "P2_1/c", "property": "Bader charges", "method": {"name": "r²SCAN+U (U = 1 eV on Np), with Bader's analysis of the density", "program": "our DFT code", "known_error": "In our tests on over 100 crystals, our DFT code's and VASP's mean charges of an element differed by 0.01 e in the median, and by about 0.3 e at most, in perchlorates, where our DFT code's match a calculation with all the electrons."}, "notes": ["A Bader charge is not an oxidation state: in a salt it's usually smaller, and in an alloy it also counts how the atoms share the space.", "Our own script averages the atoms' charges, and gives any maximum of the density on a bond between two like atoms of a non-metal or metalloid to those atoms.", "The values leave out spin–orbit coupling.", "The remaining notes are on the crystal's structure and ground state.", "The ground state's moments on neptunium are the spins alone, without the orbital moments that spin–orbit coupling brings. The real moments on neptunium, and their order, may be quite different, or they may vanish.", "With spin–orbit coupling a gap in r²SCAN+U is usually too narrow, so it needn't be nearer the real one than the gap without.", "r²SCAN+U can choose the wrong magnetic order, or give one to a crystal that really has none."], "caution": "The crystal's structure or ground state is in some doubt; see the notes after the results.", "values": {"mean_charges_e": {"Ba": 1.58, "Sr": 1.6, "Np": 2.77, "O": -1.26}, "mean_basin_volumes_Å3": {"Ba": 24.5, "Sr": 16.2, "Np": 13.8, "O": 15.5}}, "structure": {"cell": {"a": 6.236, "b": 6.271, "c": 10.767, "beta": 125.05}, "sites": [["Ba", "4e", 0.2575, 0.0322, 0.7495], ["Sr", "2a", 0, 0, 0], ["Np", "2d", 0.5, 0, 0.5], ["O", "4e", 0.1883, 0.0277, 0.2737], ["O", "4e", 0.2794, 0.6927, 0.0419], ["O", "4e", 0.3606, 0.2356, 0.0503]], "relaxed_in": "r²SCAN+U (U = 1 eV on Np)", "starting_structure": "a calculated one from the Alexandria database"}, "ground_state": {"method": "r²SCAN+U", "program": "our DFT code", "energy_above_hull_meV_per_atom": 0, "magnetic_order": "antiferromagnetic", "kind_of_order_is_decided_in_this_method": false}, "notes_on_the_results": {"notes": ["The remaining notes are on the crystal's structure and ground state.", "The magnetic order is undecided, since the lowest states are too close to rank with confidence.", "The ground state's band edges weren't searched for again with spin–orbit coupling, so its gap with that may be too wide."]}, "run_times": {"this_property": ["Our DFT code, r²SCAN+U single point with Bader charges (40 atoms, 54 k-points, spin-polarised): 88 s on 16 vCPUs (Intel Xeon)."]}}